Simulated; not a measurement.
{"formula": "HfZrTiNb", "space_group": "P4mm", "property": "electric field gradients and quadrupole couplings", "method": {"name": "r²SCAN", "program": "dft", "known_error": "In our tests on 74 crystals, 83 quadrupole couplings of various elements lay typically 10% from the measured ones, and within 25% four times in five, though small ones can be far off."}, "notes": ["The gradients are for atoms at rest. Vzz is the tensor's principal value of largest size. A coupling is the size of eQVzz/h, for the isotope's tabulated quadrupole moment Q (Stone, IAEA, INDC(NDS)-0833, 2021).", "Spin–orbit coupling is left out, which can move the gradients at and beside Hf. In our tests it moved some heavy elements' by next to nothing, and Bi's in Bi₂Se₃ by over half."], "caution": "Some of these results are doubtful; see the notes after them.", "values": {"sites": {"Hf": {"Vzz_1e21_V_per_m2": -3.1, "asymmetry": 0.0, "isotope": "177Hf", "quadrupole_coupling_size_MHz": 253, "highest_NQR_line_MHz": 54.2}, "Zr": {"Vzz_1e21_V_per_m2": -5.16, "asymmetry": 0.0, "isotope": "91Zr", "quadrupole_coupling_size_MHz": 22.0, "highest_NQR_line_MHz": 6.59}, "Ti": {"Vzz_1e21_V_per_m2": 2.87, "asymmetry": 0.0, "isotope": "49Ti", "quadrupole_coupling_size_MHz": 17.1, "highest_NQR_line_MHz": 3.67}, "Nb": {"Vzz_1e21_V_per_m2": 5.53, "asymmetry": 0.0, "Vzz_axis": "along c (towards a neighbouring Hf)", "isotope": "93Nb", "quadrupole_coupling_size_MHz": 42.8, "highest_NQR_line_MHz": 7.13}}}, "structure": {"cell": {"a": 3.458, "c": 6.798}, "sites": [["Hf", "1a", 0, 0, 0], ["Zr", "1b", 0.5, 0.5, 0.2905], ["Ti", "1b", 0.5, 0.5, 0.7332], ["Nb", "1a", 0, 0, 0.5624]], "relaxed_in": "r²SCAN", "starting_structure": "a calculated one from the Alexandria database"}, "ground_state": {"method": "r²SCAN", "program": "dft", "energy_above_hull_meV_per_atom": 105, "magnetic_order": "none"}, "notes_on_the_results": {"notes": ["By Löwdin's projections, Nb's d orbitals hold 4.57 electrons, and dxy + dx²−y² − (dxz + dyz)/2 − dz² is +0.17, with z along the axis of Vzz. These counts move charge from anions to cations, so they compare only between sites with like neighbours, and to about 0.03 electron. A positive imbalance makes Vzz more positive, but uneven p orbitals, which aren't counted, often outweigh it.", "At Hf, Zr and Ti, a coarser mesh of k-points may change the gradient by up to a quarter, or by 0.04 × 10²¹ V/m² where it is small."]}, "run_times": {"this_property": ["r²SCAN single point with electric field gradients (4 atoms, 12,288 k-points): 20 s on 16 vCPUs (AMD EPYC).", "r²SCAN single point with electric field gradients (4 atoms, 4,624 k-points): 76 s on 4 vCPUs (Intel Xeon).", "r²SCAN single point (4 atoms, 2,560 k-points): 56 s on 4 vCPUs (Intel Xeon).", "Together these used 14 vCPU-minutes."]}}